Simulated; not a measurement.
{"formula": "C8H9N3", "space_group": "P2_1/c", "property": "electric field gradients and quadrupole couplings", "method": {"name": "r²SCAN+rVV10", "program": "dft", "known_error": "In our tests on 74 crystals, 83 quadrupole couplings of various elements lay typically 10% from the measured ones, and within 25% four times in five, though small ones can be far off."}, "notes": ["The gradients are for atoms at rest. Vzz is the tensor's principal value of largest size. A coupling is the size of eQVzz/h, for the isotope's tabulated quadrupole moment Q (Stone, IAEA, INDC(NDS)-0833, 2021). A site's number counts its element's sites in the structure's order.", "Our tests had no ²H, and no ¹⁴N in a molecule. Where water or a CH₃, NH₃ or NH₄ group turns, a measured coupling is an average, and can be far smaller.", "The remaining notes are on the crystal's structure and ground state.", "In a crystal of molecules, the gap in r²SCAN+rVV10 was typically 35 to 45% narrower than by G₀W₀ in our tests."], "caution": "Some of these results are doubtful; see the notes after them.", "values": {"sites": {"C1": {"Vzz_1e21_V_per_m2": -2.21, "asymmetry": 0.61}, "C2": {"Vzz_1e21_V_per_m2": 1.61, "asymmetry": 0.35}, "C3": {"Vzz_1e21_V_per_m2": -2.5, "asymmetry": 0.88}, "C4": {"Vzz_1e21_V_per_m2": -2.53, "asymmetry": 0.26}, "C5": {"Vzz_1e21_V_per_m2": 2.34, "asymmetry": 0.27}, "C6": {"Vzz_1e21_V_per_m2": -2.05, "asymmetry": 0.67}, "C7": {"Vzz_1e21_V_per_m2": 3.46, "asymmetry": 0.04}, "C8": {"Vzz_1e21_V_per_m2": 1.01, "asymmetry": 0.29}, "H1": {"Vzz_1e21_V_per_m2": 3.69, "asymmetry": 0.16, "isotope": "2H", "quadrupole_coupling_size_MHz": 0.255, "highest_NQR_line_MHz": 0.202}, "H2": {"Vzz_1e21_V_per_m2": 2.86, "asymmetry": 0.1, "isotope": "2H", "quadrupole_coupling_size_MHz": 0.198, "highest_NQR_line_MHz": 0.153}, "H3": {"Vzz_1e21_V_per_m2": 2.69, "asymmetry": 0.09, "isotope": "2H", "quadrupole_coupling_size_MHz": 0.186, "highest_NQR_line_MHz": 0.144}, "H4": {"Vzz_1e21_V_per_m2": 2.75, "asymmetry": 0.1, "isotope": "2H", "quadrupole_coupling_size_MHz": 0.19, "highest_NQR_line_MHz": 0.147}, "H5": {"Vzz_1e21_V_per_m2": 2.69, "asymmetry": 0.07, "isotope": "2H", "quadrupole_coupling_size_MHz": 0.186, "highest_NQR_line_MHz": 0.143}, "H6": {"Vzz_1e21_V_per_m2": 2.95, "asymmetry": 0.07, "isotope": "2H", "quadrupole_coupling_size_MHz": 0.204, "highest_NQR_line_MHz": 0.157}, "H7": {"Vzz_1e21_V_per_m2": 3.23, "asymmetry": 0.15, "isotope": "2H", "quadrupole_coupling_size_MHz": 0.223, "highest_NQR_line_MHz": 0.176}, "H8": {"Vzz_1e21_V_per_m2": 2.73, "asymmetry": 0.07, "isotope": "2H", "quadrupole_coupling_size_MHz": 0.189, "highest_NQR_line_MHz": 0.145}, "H9": {"Vzz_1e21_V_per_m2": 2.93, "asymmetry": 0.08, "isotope": "2H", "quadrupole_coupling_size_MHz": 0.202, "highest_NQR_line_MHz": 0.156}, "N1": {"Vzz_1e21_V_per_m2": -6.31, "asymmetry": 0.15, "Vzz_axis": "at 90° to its shortest bond (to C)", "isotope": "14N", "quadrupole_coupling_size_MHz": 3.12, "highest_NQR_line_MHz": 2.46}, "N2": {"Vzz_1e21_V_per_m2": -8.48, "asymmetry": 0.3, "Vzz_axis": "at 76° to the line to its nearest atom, an H", "isotope": "14N", "quadrupole_coupling_size_MHz": 4.19, "highest_NQR_line_MHz": 3.46}, "N3": {"Vzz_1e21_V_per_m2": -6.86, "asymmetry": 0.37, "Vzz_axis": "at 50° to its shortest bond (to C)", "isotope": "14N", "quadrupole_coupling_size_MHz": 3.39, "highest_NQR_line_MHz": 2.85}}}, "structure": {"cell": {"a": 5.614, "b": 8.12, "c": 15.828, "beta": 103.38}, "sites": [["C", "4e", 0.0185, 0.1655, 0.4309], ["C", "4e", 0.1015, 0.5074, 0.8209], ["C", "4e", 0.1324, 0.5268, 0.233], ["C", "4e", 0.1745, 0.6582, 0.5038], ["C", "4e", 0.1796, 0.0605, 0.4027], ["C", "4e", 0.2142, 0.7038, 0.1216], ["C", "4e", 0.2437, 0.2401, 0.0799], ["C", "4e", 0.2915, 0.6343, 0.2043], ["H", "4e", 0.0926, 0.1443, 0.8212], ["H", "4e", 0.2206, 0.5913, 0.7966], ["H", "4e", 0.2036, 0.5784, 0.4522], ["H", "4e", 0.1944, 0.1642, 0.1301], ["H", "4e", 0.2856, 0.1353, 0.6049], ["H", "4e", 0.3604, 0.0341, 0.4421], ["H", "4e", 0.374, 0.0663, 0.8422], ["H", "4e", 0.4036, 0.1873, 0.0618], ["H", "4e", 0.4713, 0.6621, 0.2444], ["N", "4e", 0.0375, 0.2436, 0.0058], ["N", "4e", 0.1939, 0.0441, 0.8148], ["N", "4e", 0.3309, 0.6845, 0.5789]], "relaxed_in": "r²SCAN+rVV10", "starting_structure": "a measured one from the Crystallography Open Database"}, "ground_state": {"method": "r²SCAN+rVV10", "program": "dft", "energy_above_hull_meV_per_atom": 157, "magnetic_order": "none"}, "notes_on_the_results": {"notes": ["By Löwdin's projections, N1's p orbital along the axis of Vzz holds 1.50 electrons, and the two across it 1.19 each on average; N2's p orbital along the axis of Vzz holds 1.72 electrons, and the two across it 1.27 each on average; N3's p orbital along the axis of Vzz holds 1.56 electrons, and the two across it 1.20 each on average. These counts move charge from anions to cations, so they compare only between sites with like neighbours, and to about 0.03 electron. In our tests such counts followed large changes of a gradient, but not always those of about 10%.", "Where the asymmetry is near 1, Vzz's sign and axis say little.", "The remaining notes are on the crystal's structure and ground state.", "Its volume ends 8% smaller and its cell's b ends 8% shorter than in the measured structure from which it began. The calculation leaves out thermal and zero-point expansion."]}, "run_times": {"this_property": ["r²SCAN+rVV10 single point with electric field gradients (80 atoms, 60 k-points): 41 s on 16 vCPUs (Intel Xeon).", "r²SCAN+rVV10 single point (80 atoms, 60 k-points): 26 s on 16 vCPUs (AMD EPYC).", "Together these used 18 vCPU-minutes."]}}